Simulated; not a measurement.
{"formula": "Au3TiTe4", "space_group": "P-43m", "property": "electron–phonon coupling and superconductivity", "method": {"name": "Harmonic phonons and their coupling to the electrons by linear response in r²SCAN, without spin–orbit coupling, and then the isotropic Eliashberg equations, with an assumed μ* of 0.13, the conventional value (arXiv:cond-mat/9604124), which we take at the phonons' root mean square energy", "program": "dft", "known_error": "In our tests on 39 superconductors it gave 0.3 to 5.5 times the measured transition temperature, and typically 1.3 times, on 20 its λ was typically 1.5 times the value inferred from experiment, and a few metals that hardly superconduct, or don't, got transitions of up to 12 K."}, "notes": ["The mesh of phonons stands for a supercell 12 Å wide. The electrons' smearing of 0.4 eV, with which the phonons were calculated, can hide a weak charge-density wave. For the sums over the Fermi surface, the phonons and their coupling were interpolated onto a much denser mesh.", "Spin fluctuations are left out, and if they are strong here they would lower the transition, or remove it. Spin–orbit coupling is left out, which may matter with Au.", "Our own script gets the gap at 0 K, which is Δ and not 2Δ, from the isotropic transition by Mitrović's fit, the coherence length from that gap, and the penetration depth from λ and the plasma energy, as means over directions for a crystal without defects."], "caution": "Some of these results are doubtful; see the notes after them.", "values": {"electron_phonon_coupling_lambda": 0.75, "lambda_by_the_element_that_moves": {"Au": 0.4, "Ti": 0.06, "Te": 0.28}, "three_lowest_branches_share_of_lambda_percent": 22, "most_strongly_coupled_share_of_the_zone_that_gives_half_of_lambda_percent": 47, "superconducting_temperature_K": 2.0, "superconducting_temperature_at_other_mu_star_K": {"0.10": 2.6, "0.16": 1.5}, "superconducting_temperature_anisotropic_K": 2.1, "superconducting_temperature_by_mcmillans_formula_K": 2.3, "superconducting_temperature_by_allen_and_dynes_formula_K": 2.4, "superconducting_gap_meV": 0.31, "gap_spread_percent": 29, "london_penetration_depth_nm": 110, "coherence_length_nm": 120, "sommerfeld_coefficient_with_phonon_enhancement_mJ_per_K2_per_mol_of_formula_units": 24, "states_of_both_spins_at_fermi_level_per_eV_per_atom": 0.72, "plasma_energy_eV": 2.5, "root_mean_square_fermi_speed_1e6_m_per_s": 0.31, "coupling_weighted_logarithmic_mean_phonon_energy_meV": 6.1, "coupling_weighted_root_mean_square_phonon_energy_meV": 11, "lambda_times_mean_square_phonon_energy_meV2": 91, "phonon_energy_below_which_half_of_lambda_lies_meV": 5.3, "highest_phonon_energy_meV": 29}, "structure": {"cell": {"a": 6.136}, "sites": [["Au", "3c", 0, 0.5, 0.5], ["Ti", "1b", 0.5, 0.5, 0.5], ["Te", "4e", 0.241, 0.241, 0.241]], "relaxed_in": "r²SCAN+rVV10", "starting_structure": "a calculated one from the Alexandria database"}, "ground_state": {"method": "r²SCAN+rVV10", "program": "dft", "energy_above_hull_meV_per_atom": 60, "magnetic_order": "none"}, "notes_on_the_results": {"notes": ["The values aren't for the structure given, but for the one to which it relaxes again in r²SCAN without dispersion forces, where its volume is 4.4% larger.", "The density of states is averaged over much less than 0.1 eV, and a mean over that range differs from it.", "The anisotropic transition temperature is from equations that let the gap vary over the Fermi surface, and follow the density of states away from the Fermi level. At a quarter of that temperature, the middle 90% of the states at the Fermi level have gaps of 0.28 to 0.38 meV, a spread of 29% of their mean.", "With an eighth of the points on the mesh for the Fermi surface, λ comes out 1% lower, and the transition within 0.1 K. The full mesh's density of states is within 3% of the converged one. The phonons' own mesh wasn't refined."]}, "run_times": {"this_property": ["r²SCAN single point, 2 runs (8 atoms): 10 s (54 k-points) and 26 s (500 k-points) on 4 vCPUs (Intel Xeon).", "r²SCAN relaxation (8 atoms, 256 k-points, 5 steps): 24 s on 4 vCPUs (Intel Xeon).", "r²SCAN DFPT electron–phonon coupling with its ground state, Boltzmann resistivity and Eliashberg equations (8 atoms, 6×6×6 k-mesh, 2×2×2 q-mesh, 14×14×14 fine k- and q-mesh): 5.3 min on 60 vCPUs (Intel Xeon).", "Together these used 5.4 vCPU-hours."]}}